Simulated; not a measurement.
{"formula": "BaEu2PdO5", "space_group": "P4/mbm", "property": "relaxed structure and formation energy", "method": {"name": "r²SCAN", "program": "dft", "known_error": "On oxides and halides in our tests, it missed measured formation enthalpies by 0.07 eV per atom and volumes by 1% on average. Its competing phases and elements may have used any of our builds. Put on one zero, their energies agreed within 0.13 meV per atom in nine of ten, but about one magnetic run in fifty ended in another state."}, "notes": ["A learned potential took the relaxation's first steps, and DFT finished it. No distortion of lower symmetry was looked for, except any that an order of spins or orbitals brings, so the crystal may be unstable against one.", "The hull is built from a list of measured and predicted phases of these elements, in the same method. Most of those were relaxed by a learned potential and then loosely by DFT, which in a few left the potential's cell as it was.", "In our tests the cohesive energies of 22 transition metals missed by 0.4 eV per atom on average, and a compound carries its elements' errors in proportion.", "A label such as O1 counts that element's sites, in the structure's order.", "Our list of phases has no other structure of this formula, so none was compared.", "r²SCAN puts Eu's filled 4f levels too high, which narrows the gap of a compound of divalent Eu or closes it, and its volume can be 5% too small. It also binds trivalent Eu too weakly, by about 0.6 eV for each Eu atom beyond its usual error, in our test against measurement.", "Beside the open 4f shell of trivalent Ce, Eu or Yb, the gap in r²SCAN usually opens at the 4f levels, and was 4 to 8 times too narrow in our tests on five oxides.", "r²SCAN can choose the wrong magnetic order, or give one to a crystal that really has none."], "caution": "Some of these results are doubtful; see the notes after them.", "structure": {"cell": {"a": 6.651, "c": 5.909}, "sites": [["Ba", "2a", 0, 0, 0], ["Eu", "4h", 0.1752, 0.6752, 0.5], ["Pd", "2d", 0, 0.5, 0], ["O", "2b", 0, 0, 0.5], ["O", "8k", 0.358, 0.858, 0.25]], "relaxed_in": "r²SCAN", "before_relaxation": {"source": "a measured one from the Crystallography Open Database", "space_group": "P4/mbm", "cell": {"a": 6.636, "c": 5.885}, "sites": [["Ba", "2a", 0, 0, 0], ["Eu", "4h", 0.1736, 0.6736, 0.5], ["Pd", "2d", 0, 0.5, 0], ["O", "2b", 0, 0, 0.5], ["O", "8k", 0.3581, 0.8581, 0.2542]]}}, "values": {"formation_energy_eV_per_atom": -2.564, "energy_above_hull_meV_per_atom": 0, "cohesive_energy_eV_per_atom": 5.31, "band_gap_eV": 0.06, "gap_is_direct": true, "least_direct_gap_eV": 0.06, "density_g_per_cm3": 7.97, "volume_Å3_per_atom": 14.52, "magnetic_order": "ferromagnetic", "kind_of_order_is_decided_in_this_method": false, "net_moment_μB_per_formula_unit": 12.0, "dimensions_of_bonding": 3, "is_polar": false, "nearest_neighbours_Å": {"Pd–O": 1.99, "Eu–O": 2.27, "Ba–O": 2.95}, "neighbours": {"Ba": "10 O (2 at 2.95 and 8 at 2.96 Å)", "Eu": "8 O (2 at 2.27, 2 at 2.45 and 4 at 2.59 Å)", "Pd": "4 O at 1.99 Å [PdO₄ square, angles 84 to 96°]", "O1": "4 Eu at 2.45 Å and 2 Ba at 2.95 Å", "O2": "1 Pd at 1.99 Å, 3 Eu (1 at 2.27 and 2 at 2.59 Å) and 2 Ba at 2.96 Å"}, "shortest_distances_of_other_pairs_Å": {"Eu–Eu": 3.3, "Ba–Pd": 3.33, "Eu–Pd": 3.38, "Ba–Eu": 3.84}, "lowest_mixture_of_other_formulas": [{"formula": "Eu2O3", "space_group": "Ia-3", "share_of_atoms": 0.417, "formation_energy_eV_per_atom": -3.137}, {"formula": "Ba2PdO3", "space_group": "Immm", "share_of_atoms": 0.333, "formation_energy_eV_per_atom": -2.196, "structure_is_from": "the Materials Project"}, {"formula": "Eu2Pd2O5", "space_group": "P4_2/m", "share_of_atoms": 0.25, "formation_energy_eV_per_atom": -2.064, "structure_is_by_analogy": true}], "energy_above_that_mixture_meV_per_atom": -9}, "measured": ["Measured at an unlisted temperature: a = 6.636 Å and c = 5.885 Å (Zeitschrift für Naturforschung B 51, 461, 1996; COD 2002772). The relaxed volume is 0.9% larger. In the measured cell, the relaxed fractional coordinates put every atom within 0.03 Å of its measured place.", "Measured: volume 14.40 Å³/atom (diffraction)."], "notes_on_the_results": {"notes": ["Through its 10 O, Ba shares faces with 8 Eu, edges with 4 Ba and 4 Pd, and corners with 2 Ba and 8 Eu. Through its 8 O, Eu shares faces with 4 Ba and 5 Eu, edges with 2 Pd, and corners with 4 Ba, 2 Eu and 2 Pd. Through its 4 O, Pd shares edges with 4 Ba and 4 Eu, and corners with 4 Eu.", "The formation energy is relative to bcc Ba, distorted bcc Eu (antiferromagnetic in r²SCAN), fcc Pd (ferromagnetic in r²SCAN, unlike the real metal; the moments lower that metal by about 10 meV per Pd atom) and O₂ molecules.", "The relaxed crystal is itself among the listed phases, one from the Materials Project, and the Materials Project or the COD lists a sample in its space group.", "Its Eu has a moment of about 6 μB, which marks it as trivalent, or nearly so. The real trivalent ion has no moment in its ground state, since its orbital moment, which is left out here, cancels its spin. r²SCAN also puts its one empty majority-spin 4f level at or just above the Fermi level, which closes any real gap or makes it far too narrow.", "The magnetic order is undecided, since an order that lay near or below parallel spins in rougher runs has no final run on this structure.", "A distortion to a lower symmetry shifts atoms by up to 0.03 Å, which is averaged out in the structure that is given. Before that averaging, Eu has 8 O at 2.27 to 2.61 Å.", "The band gap is direct, at Z. Both edges of the gap belong to the majority spin."]}, "run_times": {"relaxation_and_ground_state": ["r²SCAN single point, 4 runs (18 atoms, spin-polarised): from 38 s (36 k-points) to 72 s (150 k-points, light settings) on 4 vCPUs (AMD EPYC), summing to 4.1 min.", "r²SCAN single point, 8 runs (spin-polarised): from 25 s (18 atoms, 108 k-points, light settings) to 73 s (18 atoms, 384 k-points) on 16 vCPUs (AMD EPYC), summing to 6.3 min.", "r²SCAN relaxation (18 atoms, 144 k-points, spin-polarised, 6 steps): 2.1 min on 16 vCPUs (AMD EPYC).", "r²SCAN single point, 10 runs (spin-polarised): from 18 s (18 atoms, 108 k-points, light settings) to 82 s (36 atoms, 192 k-points) on 16 vCPUs (AMD EPYC), summing to 6.0 min.", "r²SCAN relaxation, 3 runs (36 atoms, spin-polarised, 5 steps): from 52 s (36 k-points) to 5.7 min (192 k-points) on 16 vCPUs (AMD EPYC), summing to 8.5 min.", "r²SCAN single point with band energies, 2 runs (18 atoms, 360 k-points, spin-polarised): 45 s (bands at 18 k-points) and 70 s (bands at 175 k-points) on 16 vCPUs (AMD EPYC).", "Together these used 6.9 vCPU-hours."]}}